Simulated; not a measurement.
{"formula": "Pb2MnSnCl8", "space_group": "P2/m", "property": "refractive index and optical absorption", "method": {"name": "r²SCAN+U+rVV10 by independent particles, moved to HSE06's gap, without excitons, local fields, phonons or spin–orbit coupling", "program": "dft", "known_error": "We have no test on magnets, and in our tests on 54 other crystals with direct gaps over 1.2 eV, it missed the refractive index measured below the gap by 3% on average."}, "notes": ["In a magnet one shift for all transitions is crude, and those within an ion's own shell, which colour many such crystals, are missing. If p, d or f levels of Pb form a band edge, spin–orbit coupling mixes them, which can brighten a weak or forbidden transition, though not one that parity forbids.", "Spin–orbit coupling, which is left out, narrows the band gap by an estimated 0.44 eV, and may move the onsets by as much.", "The onsets share the error of HSE06's gap. In our tests on 44 magnetic insulators of 3d metals, HSE06 missed the measured gap, mostly an edge of absorption, by 0.7 eV on average, and was usually too wide.", "The remaining notes are on the crystal's structure and ground state.", "In our tests on five chlorides and bromides, the gap in r²SCAN with a U was up to 1.5 eV too narrow.", "With spin–orbit coupling a gap in r²SCAN+U+rVV10 is usually too narrow, so it needn't be nearer the real one than the gap without.", "r²SCAN+U+rVV10 can choose the wrong magnetic order, or give one to a crystal that really has none."], "structure": {"cell": {"a": 6.292, "b": 8.342, "c": 6.545, "beta": 90.14}, "sites": [["Pb", "2i", 0, 0.2383, 0], ["Mn", "1g", 0.5, 0, 0.5], ["Sn", "1h", 0.5, 0.5, 0.5], ["Cl", "2m", 0.2769, 0, 0.824], ["Cl", "2n", 0.2519, 0.5, 0.8543], ["Cl", "4o", 0.267, 0.2267, 0.3605]], "relaxed_in": "r²SCAN+U+rVV10 (U = 1.7 eV on Mn)", "starting_structure": "a calculated one from the Alexandria database"}, "values": {"refractive_index_at_long_wavelengths": 2.04, "electronic_permittivity": 4.16, "refractive_index_at_589_nm": 2.12, "refractive_index_at_589_nm_by_polarisation": {"at 41° from c": 2.09, "at 40° from a": 2.13, "along b": 2.14}, "birefringence_at_long_wavelengths": 0.05, "birefringence_at_589_nm": 0.049, "abbe_number": 17, "onset_of_direct_absorption_at_1_per_μm_eV": 4.0, "onset_above_band_gap_eV": 0.32, "onset_of_direct_absorption_at_10_per_μm_eV": 4.11, "direct_absorption_at_589_nm_per_μm": 0, "efficiency_of_an_ideal_solar_cell_0.5_μm_thick_by_direct_absorption_percent": 0.0}, "ground_state": {"method": "r²SCAN+U+rVV10", "program": "dft", "energy_above_hull_meV_per_atom": 70, "magnetic_order": "antiferromagnetic"}, "notes_on_the_results": {"notes": ["Every transition is moved up by 0.54 eV, which makes the least direct gap 3.78 eV, as in HSE06. The band gap in HSE06 is 3.68 eV, and without phonons nothing is absorbed between the two.", "The transition across r²SCAN+U+rVV10's least direct gap is forbidden or nearly so: its Kane energy 2|p|²/m is under 0.01 eV. The first transition at that point whose mean Kane energy is 1 eV or more lies 0.44 eV higher.", "The polarisations' onsets lie close together: their spread, from where one reaches 1 per μm to where all do, is 0.05 eV.", "Up to 11 eV, the mean ε₂, smoothed by 0.1 eV, has a peak of 7.5 at 6.5 eV."]}, "run_times": {"this_property": ["HSE06 single point with band energies (24 atoms, 8 k-points, bands at 4 k-points, spin-polarised): 57 s on 16 vCPUs (Intel Xeon).", "PBEsol+U single point (24 atoms, 5 k-points, spin-polarised): 26 s on 4 vCPUs (Intel Xeon).", "HSE06 single point (24 atoms, 8 k-points, spin-polarised): 29 s on 16 vCPUs (Intel Xeon).", "r²SCAN+U+rVV10 single point with independent-particle optics (24 atoms, 54 k-points, 244 bands, k·p interpolation between the k-points, spin-polarised): 80 s on 16 vCPUs (AMD EPYC).", "r²SCAN+U+rVV10 single point with independent-particle optics (24 atoms, 54 k-points, 1 k-point for the optics, 62 empty bands, spin-polarised): 56 s on 16 vCPUs (Intel Xeon).", "Together these used 61 vCPU-minutes."]}}